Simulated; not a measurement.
{"material": "WSeS on HfS₂", "family": "stacked monolayers of transition-metal dichalcogenides", "design": {"first": "HfS2", "second": "WSeS"}, "what": "The band offsets of one monolayer on another. The barrier for an electron is the second sheet's conduction edge less the first's, and for a hole the first's valence edge less the second's. Where a sheet's two faces are of different elements, the one named last faces the other sheet. A polar sheet's free structure may be given either way up. No sheet's stability was tested. Structures are Cartesian, in Å.", "method": "Each free sheet is relaxed in r²SCAN+rVV10 within its structure type, after a rough relaxation in PBEsol. Its band edges against the vacuum are HSE06's, with r²SCAN's shift by spin–orbit coupling. A slightly strained common cell, relaxed in r²SCAN+rVV10, adds the dipole that joining makes. It stands for a twisted or incommensurate stack, on which the spacing and binding depend. The sheets' mixing of states and screening of each other are left out, as are excitons, and an alloy is one ordered cell. All is in VASP, without spin polarisation.", "check_against_measurements": {"summary": "Five measured barriers for electrons, all between dichalcogenides of Mo, W or Pt, were missed by 0.07 eV on average, and the difference between two that share a sheet by 0.13 eV, against 0.29 for predicting no change. Three are differences of excitons' energies that neglect their binding, so are probably too small (Baranowski 2017, Catanzaro 2023, Zhao 2024), one is converted from a valence offset (Li 2021, with Goryca 2019's gaps), and the only one from tunnelling spectra was missed by 0.26 eV (Zhang 2025). No polar sheet, no sheet of Zr, Hf or Pd, and no gap or binding energy was checked.", "properties": {"barrier for electrons": {"bar": "missed, with only five measured junctions and four independent changes, where it asks for six of each (their error in a change was 0.13 eV, against 0.29 for predicting none)", "least_change_taken_as_resolved": "0.3 eV"}}, "failed": {"barrier for holes": "an error in a change of 1.12 eV, against a bar of 0.35 and 1.07 for predicting no change, mostly through three doubtful measurements among nine"}}, "first": {"name": "HfS2", "formula": "HfS2", "structure_type": "octahedra, like CdI₂", "edges_against_the_facing_vacuum_eV": {"r2SCAN": {"valence": -6.692, "conduction": -5.065}, "HSE06": {"valence": -6.999, "conduction": -4.911}, "HSE06_with_spin_orbit_shift": {"valence": -6.925, "conduction": -4.918}}, "edges_in_this_cell's_zone": ["Γ", "M"], "gap_eV": 2.007, "least_direct_gap_eV": 2.883, "vacuum_rise_from_far_to_facing_side_eV": 0.0, "before_relaxing": {"symbols": ["S", "Hf", "S"], "cell": [[3.6465, 0.0, 0.0], [-1.82325, 3.157962, 0.0], [0.0, 0.0, 16.877623]], "positions": [[-0.0, 2.105308, 7.0], [0.0, 0.0, 8.438812], [1.82325, 1.052654, 9.877623]]}, "relaxed": {"symbols": ["S", "Hf", "S"], "cell": [[3.628752, 0.0, 0.0], [-1.814376, 3.142591, 0.0], [0.0, 0.0, 16.875097]], "positions": [[-0.0, 2.095061, 7.0], [-0.0, 0.0, 8.437548], [1.814376, 1.04753, 9.875097]]}}, "second": {"name": "WSeS", "formula": "WSeS", "structure_type": "trigonal prisms, like MoS₂", "edges_against_the_facing_vacuum_eV": {"r2SCAN": {"valence": -5.966, "conduction": -4.127}, "HSE06": {"valence": -6.168, "conduction": -3.981}, "HSE06_with_spin_orbit_shift": {"valence": -5.938, "conduction": -4.034}}, "edges_in_this_cell's_zone": ["K", "K"], "gap_eV": 1.904, "least_direct_gap_eV": 1.904, "vacuum_rise_from_far_to_facing_side_eV": 0.709, "before_relaxing": {"symbols": ["S", "W", "Se"], "cell": [[3.1702, 0.0, 0.0], [-1.5851, 2.745474, 0.0], [0.0, 0.0, 17.387262]], "positions": [[0.0, 1.830316, 7.0], [0.0, 0.0, 8.583144], [0.0, 1.830316, 10.387262]]}, "relaxed": {"symbols": ["S", "W", "Se"], "cell": [[3.237731, 0.0, 0.0], [-1.618866, 2.803957, 0.0], [0.0, 0.0, 17.230382]], "positions": [[-0.0, 1.869305, 7.0], [-0.0, 0.0, 8.529773], [-0.0, 1.869305, 10.230382]]}}, "alignment": "type II, with electrons in HfS₂ and holes in WSeS, 1.04 eV apart", "barriers_from_first_into_second_eV": {"electron": 0.862, "hole": -0.965}, "stack": {"principal_strains": [[0.0153, 0.0152], [-0.0146, -0.0146]], "spacing_A": 3.318, "rigid_binding_meV_per_A2": 15.62, "rise_of_second_sheet_by_the_dipole_eV": -0.021, "before_relaxing": {"symbols": ["S", "Hf", "S", "S", "Hf", "S", "S", "Hf", "S", "S", "W", "Se", "S", "W", "Se", "S", "W", "Se", "S", "W", "Se"], "cell": [[6.381031, 0.0, 0.0], [-3.190515, 5.526135, 0.0], [0.0, 0.0, 23.507479]], "positions": [[2.127011, 3.68409, 7.0], [0.0, 3.68409, 8.437548], [1.063505, 1.842045, 9.875097], [2.127011, 0.0, 7.0], [0.0, 0.0, 8.437548], [-2.12701, 3.68409, 9.875097], [-1.063505, 1.842045, 7.0], [3.190516, 1.842045, 8.437548], [4.254021, -0.0, 9.875097], [0.31, 2.012045, 13.277097], [-1.285258, 2.933068, 14.80687], [0.31, 2.012045, 16.507479], [3.500516, 2.012045, 13.277097], [1.905258, 2.933068, 14.80687], [3.500516, 2.012045, 16.507479], [-1.285257, 4.775112, 13.277097], [0.31, 0.17, 14.80687], [-1.285257, 4.775112, 16.507479], [1.905258, 4.775112, 13.277097], [3.500516, 0.17, 14.80687], [1.905258, 4.775112, 16.507479]]}, "relaxed": {"symbols": ["S", "Hf", "S", "S", "Hf", "S", "S", "Hf", "S", "S", "W", "Se", "S", "W", "Se", "S", "W", "Se", "S", "W", "Se"], "cell": [[6.381031, 0.0, 0.0], [-3.190515, 5.526135, 0.0], [0.0, 0.0, 23.409368]], "positions": [[2.127367, 3.685285, 7.00072], [0.000304, 3.68487, 8.41531], [1.068471, 1.840768, 9.821684], [2.127219, -0.001057, 7.0], [0.000769, -2.7e-05, 8.416174], [-2.127606, 3.683445, 9.827827], [-1.062863, 1.842366, 7.001059], [3.190876, 1.841909, 8.414268], [4.250982, 0.002361, 9.8261], [0.303387, 2.012791, 13.149256], [-1.287734, 2.934957, 14.689796], [0.309919, 2.012313, 16.409368], [3.498218, 2.010364, 13.139012], [1.904992, 2.931596, 14.690274], [3.501185, 2.011891, 16.40882], [-1.283947, 4.777875, 13.14128], [0.310374, 0.169852, 14.690223], [-1.284035, 4.77583, 16.408848], [1.906892, 4.770744, 13.144332], [3.501903, 0.170282, 14.689171], [1.906426, 4.774755, 16.408999]]}}, "run_times": ["r²SCAN+rVV10 relaxation of a free sheet in VASP, on 9×9 k-points (3 atoms): 265 s on 16 vCPUs (Intel Xeon).", "r²SCAN and HSE06 bands of a free sheet in VASP, on 18×18 k-points, 2 runs (3 atoms): 206 to 591 s each on 16 vCPUs (AMD EPYC, Intel Xeon).", "r²SCAN bands of a free sheet with spin–orbit coupling in VASP, on 36×36 k-points, 2 runs (3 atoms): 524 to 525 s each on 16 vCPUs (AMD EPYC).", "r²SCAN+rVV10 relaxation of a free sheet in VASP, on 10×10 k-points (3 atoms): 328 s on 16 vCPUs (Intel Xeon).", "r²SCAN+rVV10 search for the stack's spacing in VASP, on 4×4 k-points (21 atoms): 1,921 s on 16 vCPUs (AMD EPYC).", "r²SCAN+rVV10 relaxation of the stack in VASP, on 4×4 k-points (21 atoms): 1,295 s on 16 vCPUs (AMD EPYC).", "r²SCAN+rVV10 energy and dipole of the stack in VASP, on 4×4 k-points (21 atoms): 420 s on 16 vCPUs (AMD EPYC).", "r²SCAN+rVV10 energy and dipole of the stack's lower sheet in VASP, on 4×4 k-points (9 atoms): 262 s on 16 vCPUs (AMD EPYC).", "r²SCAN+rVV10 energy and dipole of the stack's upper sheet in VASP, on 4×4 k-points (12 atoms): 441 s on 16 vCPUs (AMD EPYC)."]}